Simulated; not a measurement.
{"formula": "Rb2PbO3", "space_group": "Pnma", "property": "point defect", "of": {"defect": "Pb vacancy"}, "method": {"name": "r²SCAN supercell at one k-point, searched from several starting structures in PBEsol, corrected for its size, and set against HSE06's band edges", "program": "VASP 6.6.1, with our DFT code for the band edges and the permittivity, and pydefect 0.10.1 for the correction"}, "notes": ["Charges from +2 to −4 were calculated, in a supercell of 48 atoms whose images lie 9.6 Å apart. There, at one mean-value k-point, away from Γ, VASP relaxed 59 defect structures with PBEsol, and then, with r²SCAN, the best at each charge that the defect held. A relaxation stops, often at its first step in the second functional, once it is predicted to gain under 4 meV more in the first or 8 meV in the second, and that gain is counted. One that runs out of steps may have up to 50 meV left. The size correction (after Kumagai and Oba) uses a static permittivity of 7.5 to 12.8 by axis.", "Only the nearest neighbours are listed, so longer bonds may be left out.", "The remaining notes are on the crystal's structure and ground state.", "The gap in r²SCAN is typically 20 to 30% too narrow, by our tests."], "caution": "Some of these results are doubtful; see the notes after them.", "structure": {"cell": {"a": 6.061, "b": 10.911, "c": 7.392}, "sites": [["Rb", "8d", 0.2346, 0.087, 0.1076], ["Pb", "4c", 0.2657, 0.25, 0.6571], ["O", "4c", 0.3376, 0.25, 0.3885], ["O", "8d", 0.0068, 0.1201, 0.7289]], "relaxed_in": "r²SCAN", "starting_structure": "a measured one from the Crystallography Open Database"}, "values": {"stable_charges": null, "transition_levels": null, "formation_energy_with_fermi_level_at_valence_band_top_eV": null, "formation_energy_with_fermi_level_in_mid_gap_eV": null}, "ground_state": {"method": "r²SCAN", "program": "our DFT code", "energy_above_hull_meV_per_atom": 0, "magnetic_order": "none"}, "notes_on_the_results": {"notes": ["The band edges are HSE06's, by our DFT code, 2.7 eV apart. Aligned by the mean electrostatic potential, HSE06's valence-band top lies 0.64 eV below r²SCAN's, and its conduction-band bottom 0.24 eV above r²SCAN's, whose gap is 1.85 eV with the supercell's settings. These values leave out spin–orbit coupling, which hardly changes the ground state's gap. Unless it is said below, a deep level stays put while those edges move, so its depth changes by that edge's shift.", "The defect's levels aren't settled, since at a charge of −4 the whole cell rearranged. Started from the same rearrangement, the perfect supercell gains nothing that matters in PBEsol, so the rearrangement is the defect's own, and reaches too far for this cell.", "The study goes on without counting those runs of the defect, so none of the numbers below is settled. That leaves no calculated state at a charge of −4, though one there may be stable. It may lie far lower, so any formation energy below may be far too high, and any charge beyond those that were calculated is a guess. As the Fermi level rises through the gap, the defect's charge goes from +2 to +1, then 0, then −1. (+2/+1) lies 0.49 eV above the valence-band top and 2.25 eV below the conduction-band bottom. (+1/0) lies 1.52 eV above the valence-band top and 1.22 eV below the conduction-band bottom. (0/−1) lies 2.17 eV above the valence-band top and 0.56 eV below the conduction-band bottom.", "At a charge of −1, with one unpaired electron and 95% of the atoms' spin on two O, one O atom nearby moves 1.8 Å, and then has 1 O at 1.35 Å, while one other O atom moves 1.2 Å. At a charge of 0, one O atom nearby moves 2.4 Å, into the empty site, and then has 2 O at 1.42 to 1.49 Å. At a charge of +1, with one unpaired electron and 96% of the atoms' spin on three O, one O atom nearby moves 2.6 Å, into the empty site, and then has 2 O at 1.37 Å. At a charge of +2, one O atom nearby moves 2.6 Å, into the empty site, and then has 2 O at 1.43 to 1.46 Å, while 3 other O atoms move 2.0 to 2.1 Å, and 4 atoms have between them formed 3 O–O bonds of 1.43 to 1.46 Å.", "Formation energy, not settled: 3.50 eV with the Fermi level in mid-gap (1.64 eV at the valence-band top and 3.08 eV at the conduction-band bottom), under the conditions of growth that favour the defect most, with a chemical potential, counted from the element at 0 K, of −1.77 eV for Pb, in equilibrium with O₂ gas at 1000 K and 1 bar and solid Rb₄PbO₄ from the Materials Project. Under the conditions that favour it least, it costs 0.10 eV more.", "At a charge of 0 the defect can capture a hole from the valence-band top, which frees 1.52 eV. Its luminescence isn't settled, since its levels aren't, so these numbers are only for information. The atoms then move, by 7.0 amu^½ Å in mass-weighted distance, and give 0.87 eV to phonons, so the emission peaks at 0.65 eV. Of that relaxation, 0.24 eV is the correction for the cell's size, mostly for the ions' polarisation beyond it. The motion and its forces are only those within the cell. By the forces that set off that motion, the phonons' mean energy is 38 meV, and so the Huang–Rhys factor is 23. That makes the band 0.43 eV wide at half its height in the cold, and 0.54 eV at 300 K. The two states' parabolas cross 0.12 eV up, which is the classical barrier to capture without light. Any error in HSE06's gap passes into these energies.", "At a charge of +2, +1, 0, −2 and −4 at least one starting structure didn't settle, or rearranged the whole cell, and is left out. At a charge of −2 or above, the vacancy's holes can bond the anions around it in many ways. So further starting structures brought those anions together, or moved one towards the empty site. The most promising new structures, if any, were also relaxed in r²SCAN, and count where it finds them clearly lower. A still lower one isn't ruled out.", "These further numbers aren't settled. A state at a charge of −4 isn't counted, since the whole cell rearranged. If it is counted, then by r²SCAN's own states, at +2, +1, 0, −1, −2 and −4, the uncounted state at a charge of −4 misses being stable by 2.54 eV."], "on_the_method": {"known_error": "This sort of defect wasn't checked systematically, but donors' levels deeper than 0.1 eV were 0.4 eV from measured ones on average, and anion vacancies' 0.6 eV; formation energies were 0.5 eV off for Schottky and Frenkel pairs, nearly all in halides, and a like calculation of neutral oxygen vacancies was 0.8 eV off."}}, "run_times": {"this_property": ["Our DFT code, r²SCAN single point (24 atoms, 24 k-points): 15 s on 4 vCPUs (Intel Xeon).", "Our DFT code, HSE06 single point with band energies (24 atoms, 24 k-points, bands at 1 k-point): 97 s on 16 vCPUs (AMD EPYC).", "Our DFT code, r²SCAN single point with band energies (24 atoms, 54 k-points, bands at 4 k-points): 31 s on 4 vCPUs (Intel Xeon).", "Our DFT code, r²SCAN DFPT Γ-point phonons, permittivity and Born charges with their ground state (24 atoms, 36 k-points, further k-points of its own for the field's response): 3.9 min on 16 vCPUs (Intel Xeon).", "pydefect, finite-size charge corrections, 51 runs: 1 to 4 s each on 4 vCPUs (AMD EPYC), summing to 1.9 min.", "Its runs, timed or not, include those on the perfect crystal, and any on an element, but not those behind its hull of competing phases."]}}